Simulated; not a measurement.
{"formula": "CeSn3", "space_group": "Pm-3m", "property": "relaxed structure and ground state", "method": {"name": "PBE", "program": "dft", "in_general": "The crystal is relaxed with density functional theory in a plane-wave PAW code, using PBE, a GGA functional, with spin. DFT starts from a learned potential's guess (PET-MAD or PET-OMat) where that lies near the starting structure, and from the starting structure too where the guess goes far. A few collinear magnetic orders are tried wherever a moment survives, and the relaxation keeps the starting symmetry unless such an order lowers it. All this is at 0 K, for perfectly ordered crystals, without zero-point energy, spin–orbit coupling, a Hubbard U or long-range dispersion forces."}, "notes": ["Ce's 4f electrons are in the valence. Functionals often place such levels poorly, and we haven't tested PBE on them."], "values": {"volume_Å3_per_atom": 26.35, "density_g_per_cm3": 7.82, "formation_energy_eV_per_atom": -0.54, "band_gap_eV": 0.0, "magnetic_order": "antiferromagnetic", "net_spin_moment_μB_per_formula_unit": 0.0, "largest_atomic_spin_moment_μB": 0.69}, "structure": {"cell": {"a": 4.724}, "sites": [["Ce", "1a", 0, 0, 0], ["Sn", "3c", 0, 0.5, 0.5]], "relaxed_in": "PBE", "starting_structure": "a measured one from the Crystallography Open Database", "before_relaxation": {"space_group": "Pm-3m", "cell": {"a": 4.711}, "sites": [["Ce", "1a", 0, 0, 0], ["Sn", "3c", 0, 0.5, 0.5]]}}, "measured": ["Measured at an unlisted temperature: a = 4.711 Å (Wyckoff, The Structure of Crystals, supplement to the second edition, 1935; COD 5910151). Cells that old were often given in kX units, and so may be 0.2% too short. The relaxed volume is 0.8% larger."], "notes_on_the_results": {"notes": ["Relaxed CeSn₃: space group Pm-3m, 4 atoms in the primitive cell, 26.35 Å³ per atom, 7.82 g/cm³", "Neighbours: Ce has 12 Sn at 3.34 Å [cuboctahedron]. Sn has 4 Ce at 3.34 Å and 8 Sn at 3.34 Å [cuboctahedron].", "Formation energy: −0.540 eV per atom, from fcc Ce (space group Fm-3m) and grey Sn (space group Fd-3m).", "Magnetism: antiferromagnetic, with no net moment. Spins are opposed in all of the Ce–Ce pairs at 4.72 Å and in none at 6.68 Å. The spins form alternating (111) layers, 2.7 Å apart. The moments within atomic spheres, whose radii are about 0.4 of each atom's shortest bond and so grow with it, are Ce ±0.69 μB. A first search missed these moments, which only some starts reach. DFT often gives such a metal moments that the real one lacks, so these may not be real.", "This is the lowest state found from five collinear starts. On the structure relaxed from parallel spins, rougher runs with fewer k-points give the states these energies in meV per Ce, by the share of Ce–Ce pairs that are opposed: this order (all at 4.72 Å), −13.7; parallel, −13.5; 2/3 at 4.72 Å, −9.1; 1/3 at 4.72 Å (0.3 μB on Ce), −0.8; no moments, 0. With the full k-points, and relaxed only where that promised a gain, this state lies 9.2 meV per Ce below parallel spins. Relaxing this order promised next to no gain, so its structure is the one to which the parallel start relaxed.", "Band gap (PBE): none, so it is a metal. The density of states at the Fermi level, averaged over about 0.1 eV, is 1.14 per eV per atom."]}, "run_times": {"this_calculation": ["PBE single point, 9 runs: from 4 s (4 atoms, 500 k-points, light settings) to 2.0 min (8 atoms, 250 k-points, spin-polarised, light settings) on 4 vCPUs (Intel Xeon), summing to 7.2 min.", "PBE single point (8 atoms, 216 k-points, spin-polarised, light settings): 17 s on 16 vCPUs (Intel Xeon).", "PBE relaxation, 2 runs (4 atoms): 18 s (500 k-points, 5 steps) and 56 s (2,048 k-points, 4 steps) on 4 vCPUs (Intel Xeon).", "PBE relaxation (4 atoms, 2,048 k-points, spin-polarised, 4 steps): 28 s on 16 vCPUs (Intel Xeon).", "PBE single point with band energies (8 atoms, 1,024 k-points, bands at 45 k-points, spin-polarised): 2.2 min on 4 vCPUs (Intel Xeon).", "Together these used 54 vCPU-minutes."]}}